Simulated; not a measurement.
{"material": "amorphous As₃₉Se₄₈Te₁₃", "family": "infrared chalcogenide glasses", "design": {"base": "Se", "second": "As", "second_percent": 39, "third": "Te", "third_percent": 13, "fourth": null, "fourth_percent": 0}, "nominal_atomic_percent": {"As": 39.0, "Se": 48.0, "Te": 13.0}, "method": "A learned potential (a NEP) cooled 6 melts of about 100 atoms (starting temperature 1200 K) at 0.7 K/ps, under 0.3 GPa, and another, PET-MAD, annealed them. r²SCAN+rVV10 then relaxed each glass's atoms and volume at 0 K. The melts were cooled under a load, which was chosen to bring six trial glasses near their measured densities. So fast a quench leaves more disorder than a real glass has, and the composition may really crystallise or unmix. VASP then calculated the cells in r²SCAN+rVV10 at one k-point, without spin. A cell counts as relaxed if no force is over 0.15 eV/Å. A learned potential proposes how the ions follow a strain or a field, and directions in which it slides are pinned. That can leave one cell's modulus a fifth too high. The moduli are Voigt's averages, an upper bound. Neighbours are counted within 0.4 Å of the sum of their covalent radii but not across four-membered rings, and their means are over the atoms. The mean bond length averages each kind of bond's median. The formation energy is from the elements' crystals and molecules, whose runs had their own cutoff and k-meshes, with no correction. The electrons' responses are plain r²SCAN's. The spectrum is of independent electrons on a finer mesh, with the empty bands raised by HSE06's shift. Tauc's line is fitted where α is 100,000 to 400,000 per cm. The index is at 1550 nm, from that spectrum alone. The index leaves out the defects' absorption, below the Tauc gap or under 0.25 eV in r²SCAN. A nearly gapless cell's index can be a fifth from the others'.", "check_against_measurements": {"summary": "Against measurements on chalcogenide films and glasses, this method's mean error, and its root-mean-square error in a change, were: density 3% low and 4% (32 cases, and 1 with no value); Young's modulus 14% low and 20% (32 cases); index 7% high and 11% (18 cases); dielectric constant κ 4% high and 24% (8 cases, and 2 with no value); Tauc gap 22% low and 29% (27 cases). Over amorphous materials of all sorts, they were 1% high and 2% for 50 bond lengths, and 1% high and 13% for 53 coordination numbers. Between like materials the Tauc gap did no better than predicting no change. There were too few cases to judge dielectric constant κ. No formation energy or thermal conductivity was compared.", "properties": {"density": {"bar": "met", "least_change_taken_as_resolved": "10%"}, "Young's modulus": {"bar": "missed, with an error in a change of 20%, against a bar of 13% and 44% for predicting no change", "least_change_taken_as_resolved": "22%"}, "refractive index": {"bar": "missed, with an error in a change of 11%, against a bar of 3.5% and 22% for predicting no change", "least_change_taken_as_resolved": "13%"}, "mean bond length": {"bar": "missed, with an error in a change of 2.7% among films, against a bar of 2% and 22% for predicting no change", "least_change_taken_as_resolved": "4%"}, "mean coordination number": {"bar": "missed, with an error in a change of 13% (15% among films), against a bar of 10% and 69% for predicting no change", "least_change_taken_as_resolved": "17%"}}, "failed": {"Tauc gap, between like materials": "an error in a change of 29%, against a bar of 9% and 24% for predicting no change"}}, "remarks": ["Tauc's line is fitted to the cells' mean r²SCAN spectrum of independent electrons, raised by that much, where α is 100,000 to 400,000 cm⁻¹."], "density_g_per_cm3": {"mean": 4.661, "standard_error": 0.015, "cells": 6}, "youngs_modulus_gpa": {"mean": 15.755, "standard_error": 0.851, "cells": 6}, "refractive_index": {"mean": 3.136, "standard_error": 0.015, "cells": 4}, "static_dielectric_constant": {"mean": 13.149, "standard_error": 0.374, "cells": 4}, "tauc_gap_ev": {"mean": 1.25, "standard_error": 0.022, "cells": 4}, "mean_coordination": {"mean": 2.403, "standard_error": 0.01, "cells": 6}, "mean_bond_length_angstrom": {"mean": 2.479, "standard_error": 0.001, "cells": 6}, "formation_energy_ev_per_atom": {"mean": -0.003, "standard_error": 0.002, "cells": 6}, "reuss_lower_bound_on_youngs_modulus_gpa": 13.864, "neighbours": {"As": {"As": {"number": 0.359, "median_distance_angstrom": 2.505}, "Se": {"number": 2.274, "median_distance_angstrom": 2.429}, "Te": {"number": 0.372, "median_distance_angstrom": 2.653}}, "Se": {"As": {"number": 1.847, "median_distance_angstrom": 2.429}, "Te": {"number": 0.135, "median_distance_angstrom": 2.577}}, "Te": {"As": {"number": 1.115, "median_distance_angstrom": 2.653}, "Se": {"number": 0.5, "median_distance_angstrom": 2.577}, "Te": {"number": 0.487, "median_distance_angstrom": 2.802}}}, "spectrum": {"note": "Near and below the gap it includes the defect states that so fast a quench leaves.", "photon_energy_ev": [0.2, 0.7, 1.2, 1.7, 2.2, 2.7, 3.2, 3.7, 4.2], "epsilon_2": [0.0, 0.0, 0.245, 2.249, 5.993, 8.995, 10.399, 11.171, 10.795]}, "notes_on_the_results": {"remarks": ["HSE06's highest filled and lowest empty levels at Γ, which may be a defect's, lie 1.38, 1.22, 1.13, 1.42 eV apart in the cells. It puts the six levels on each side of the gap 0.46 eV further apart, on average, than r²SCAN does.", "The cells' own indices are 3.138, 3.169, 3.095, 3.139, and those cells' mean density is 4.674 g/cm³."]}, "run_times": ["melt and quench on a learned NEP in LAMMPS, and an anneal on PET-MAD-S 1.6, 6 runs (98 to 102 atoms): 1,443 to 1,815 s each on 4 vCPUs (AMD EPYC).", "r²SCAN+rVV10 relaxation in VASP, 6 runs (98 to 102 atoms): 626 to 2,732 s each on 16 vCPUs (AMD EPYC, Intel Xeon).", "r²SCAN response to a field in VASP, 4 runs (98 to 102 atoms): 1,157 to 2,271 s each on 16 vCPUs (AMD EPYC, Intel Xeon).", "r²SCAN+rVV10 force constants in VASP, 4 runs (98 to 102 atoms): 643 to 824 s each on 16 vCPUs (AMD EPYC).", "r²SCAN+rVV10 elastic constants in VASP, 6 runs (98 to 102 atoms): 636 to 1,210 s each on 16 vCPUs (AMD EPYC, Intel Xeon).", "HSE06 levels in VASP, 4 runs (98 to 102 atoms): 151 to 249 s each on 16 vCPUs (AMD EPYC).", "r²SCAN optical spectrum in VASP, 4 runs (98 to 102 atoms): 483 to 1,073 s each on 16 vCPUs (AMD EPYC, Intel Xeon)."]}